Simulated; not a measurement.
{"series": "Monolayers of α-In₂Se₃'s type, with X–Al–Se–Al–X from the bottom", "what_changes": "the element X", "about": "These values are gathered from the members' own records, and the series may have further members that aren't given here. A pair of members is compared in the methods that have both. The methods disagree on it if two put it in opposite orders, each by more than any stated margin, and it's otherwise too close to tell if one is within that margin. Signs are counted likewise. A percentage is null where the mean size is within the margin. Agreement between methods doesn't show that they're right.", "quantities": [{"quantity": "the size of the polarisation, in pC/m", "methods_and_checks": ["Plane-wave PAW DFT in VASP, for free-standing layers with static nuclei, each in its method's own structure. Any values in HSE06 or the RPA are instead single points on the r²SCAN+rVV10 structures. Each layer's type of structure is assumed, and it may never have been made in that form. The cell is hexagonal, with 5 atoms. In the polar form the planes are stacked as AbBcA from the bottom, so that the lower metal is fourfold and the upper one sixfold, and reversal swaps those. The polar shift is the middle anion's height over the metals' mean. A metal counts as sixfold if its second distance to that anion is under 1.38 times its first, unless both metals' are over 1.3 times and they have slid over 0.3 of the lattice constant from the stacking AbCaB. The barrier is the top of the path over the polar form, with that form's lattice held. Polarisations, energies and gaps weren't checked against measurements. r²SCAN+rVV10's polar displacements are 21% off those measured in bulk crystals."], "members": [{"member": "Al₂SeTe₂ (Te–Al–Se–Al–Te from the bottom)", "note": "Its own record lists a doubt.", "r²SCAN+rVV10": 13.49, "r²SCAN": 13.28, "PBEsol": 12.62, "LDA": 12.81, "HSE06": 13.52}, {"member": "Al₂S₂Se (S–Al–Se–Al–S from the bottom)", "note": "In r²SCAN+rVV10, r²SCAN, PBEsol and LDA another form lies lower. In PBEsol and LDA its path has a deeper well, and so a climb that is greater than the barrier.", "r²SCAN+rVV10": 19.16, "r²SCAN": 19.12, "PBEsol": 17.52, "LDA": 17.75, "HSE06": 19.28}], "agreement": {"margin": 0.1, "all methods": {"on_each_member's_sign": {"agree": 2, "disagree": 0}, "on_each_pair's_order": {"agree": 1, "disagree": 0}}, "r²SCAN against r²SCAN+rVV10": {"on_each_member's_sign": {"agree": 2, "disagree": 0}, "on_each_pair's_order": {"agree": 1, "disagree": 0}, "mean_difference": -0.125, "mean_absolute_difference_as_percent_of_the_mean_size": 0.8, "mean_absolute_difference_in_changes_between_members_as_percent_of_their_mean_size": 3.0}, "PBEsol against r²SCAN+rVV10": {"on_each_member's_sign": {"agree": 2, "disagree": 0}, "on_each_pair's_order": {"agree": 1, "disagree": 0}, "mean_difference": -1.26, "mean_absolute_difference_as_percent_of_the_mean_size": 7.7, "mean_absolute_difference_in_changes_between_members_as_percent_of_their_mean_size": 13.6}, "LDA against r²SCAN+rVV10": {"on_each_member's_sign": {"agree": 2, "disagree": 0}, "on_each_pair's_order": {"agree": 1, "disagree": 0}, "mean_difference": -1.04, "mean_absolute_difference_as_percent_of_the_mean_size": 6.4, "mean_absolute_difference_in_changes_between_members_as_percent_of_their_mean_size": 12.9}, "HSE06 against r²SCAN+rVV10": {"on_each_member's_sign": {"agree": 2, "disagree": 0}, "on_each_pair's_order": {"agree": 1, "disagree": 0}, "mean_difference": 0.075, "mean_absolute_difference_as_percent_of_the_mean_size": 0.5, "mean_absolute_difference_in_changes_between_members_as_percent_of_their_mean_size": 1.6}}}, {"quantity": "the barrier to uniform reversal with the lattice held, in meV per cell", "methods_and_checks": ["Plane-wave PAW DFT in VASP, for free-standing layers with static nuclei, each in its method's own structure. Any values in HSE06 or the RPA are instead single points on the r²SCAN+rVV10 structures. Each layer's type of structure is assumed, and it may never have been made in that form. The cell is hexagonal, with 5 atoms. In the polar form the planes are stacked as AbBcA from the bottom, so that the lower metal is fourfold and the upper one sixfold, and reversal swaps those. The polar shift is the middle anion's height over the metals' mean. A metal counts as sixfold if its second distance to that anion is under 1.38 times its first, unless both metals' are over 1.3 times and they have slid over 0.3 of the lattice constant from the stacking AbCaB. The barrier is the top of the path over the polar form, with that form's lattice held. Polarisations, energies and gaps weren't checked against measurements. r²SCAN+rVV10's polar displacements are 21% off those measured in bulk crystals."], "members": [{"member": "Al₂SeTe₂ (Te–Al–Se–Al–Te from the bottom)", "note": "Its own record lists a doubt.", "r²SCAN+rVV10": 114.87, "r²SCAN": 86.97, "PBEsol": 169.51, "LDA": 164.23, "HSE06": 116.23}, {"member": "Al₂S₂Se (S–Al–Se–Al–S from the bottom)", "note": "In r²SCAN+rVV10, r²SCAN, PBEsol and LDA another form lies lower. In PBEsol and LDA its path has a deeper well, and so a climb that is greater than the barrier.", "r²SCAN+rVV10": 80.29, "r²SCAN": 94.36, "PBEsol": 36.8, "LDA": 37.16, "HSE06": 71.78}], "agreement": {"margin": 0.5, "all methods": {"on_each_member's_sign": {"agree": 2, "disagree": 0}, "on_each_pair's_order": {"agree": 0, "disagree": 1}}, "r²SCAN against r²SCAN+rVV10": {"on_each_member's_sign": {"agree": 2, "disagree": 0}, "on_each_pair's_order": {"agree": 0, "disagree": 1}, "mean_difference": -6.92, "mean_absolute_difference_as_percent_of_the_mean_size": 21.5, "mean_absolute_difference_in_changes_between_members_as_percent_of_their_mean_size": 121.4}, "PBEsol against r²SCAN+rVV10": {"on_each_member's_sign": {"agree": 2, "disagree": 0}, "on_each_pair's_order": {"agree": 1, "disagree": 0}, "mean_difference": 5.57, "mean_absolute_difference_as_percent_of_the_mean_size": 50.3, "mean_absolute_difference_in_changes_between_members_as_percent_of_their_mean_size": 283.8}, "LDA against r²SCAN+rVV10": {"on_each_member's_sign": {"agree": 2, "disagree": 0}, "on_each_pair's_order": {"agree": 1, "disagree": 0}, "mean_difference": 3.11, "mean_absolute_difference_as_percent_of_the_mean_size": 47.4, "mean_absolute_difference_in_changes_between_members_as_percent_of_their_mean_size": 267.5}, "HSE06 against r²SCAN+rVV10": {"on_each_member's_sign": {"agree": 2, "disagree": 0}, "on_each_pair's_order": {"agree": 1, "disagree": 0}, "mean_difference": -3.58, "mean_absolute_difference_as_percent_of_the_mean_size": 5.1, "mean_absolute_difference_in_changes_between_members_as_percent_of_their_mean_size": 28.5}}}, {"quantity": "the energy with sixfold metals and the middle anion centred (AbCaB) over the polar form's, on that form's lattice, in meV per cell", "methods_and_checks": ["Plane-wave PAW DFT in VASP, for free-standing layers with static nuclei, each in its method's own structure. Any values in HSE06 or the RPA are instead single points on the r²SCAN+rVV10 structures. Each layer's type of structure is assumed, and it may never have been made in that form. The cell is hexagonal, with 5 atoms. In the polar form the planes are stacked as AbBcA from the bottom, so that the lower metal is fourfold and the upper one sixfold, and reversal swaps those. The polar shift is the middle anion's height over the metals' mean. A metal counts as sixfold if its second distance to that anion is under 1.38 times its first, unless both metals' are over 1.3 times and they have slid over 0.3 of the lattice constant from the stacking AbCaB. The barrier is the top of the path over the polar form, with that form's lattice held. Polarisations, energies and gaps weren't checked against measurements. r²SCAN+rVV10's polar displacements are 21% off those measured in bulk crystals."], "members": [{"member": "Al₂SeTe₂ (Te–Al–Se–Al–Te from the bottom)", "note": "Its own record lists a doubt.", "r²SCAN+rVV10": 610.79, "r²SCAN": 668.22, "PBEsol": 419.85, "LDA": 408.99, "HSE06": 640.51}, {"member": "Al₂S₂Se (S–Al–Se–Al–S from the bottom)", "note": "In r²SCAN+rVV10, r²SCAN, PBEsol and LDA another form lies lower. In PBEsol and LDA its path has a deeper well, and so a climb that is greater than the barrier.", "r²SCAN+rVV10": 109.91, "r²SCAN": 149.02, "PBEsol": -48.52, "LDA": -51.28, "HSE06": 109.77}], "agreement": {"margin": 0.5, "all methods": {"on_each_member's_sign": {"agree": 1, "disagree": 1}, "on_each_pair's_order": {"agree": 1, "disagree": 0}}, "r²SCAN against r²SCAN+rVV10": {"on_each_member's_sign": {"agree": 2, "disagree": 0}, "on_each_pair's_order": {"agree": 1, "disagree": 0}, "mean_difference": 48.3, "mean_absolute_difference_as_percent_of_the_mean_size": 13.4, "mean_absolute_difference_in_changes_between_members_as_percent_of_their_mean_size": 3.7}, "PBEsol against r²SCAN+rVV10": {"on_each_member's_sign": {"agree": 1, "disagree": 1}, "on_each_pair's_order": {"agree": 1, "disagree": 0}, "mean_difference": -175.0, "mean_absolute_difference_as_percent_of_the_mean_size": 48.5, "mean_absolute_difference_in_changes_between_members_as_percent_of_their_mean_size": 6.5}, "LDA against r²SCAN+rVV10": {"on_each_member's_sign": {"agree": 1, "disagree": 1}, "on_each_pair's_order": {"agree": 1, "disagree": 0}, "mean_difference": -181.0, "mean_absolute_difference_as_percent_of_the_mean_size": 50.4, "mean_absolute_difference_in_changes_between_members_as_percent_of_their_mean_size": 8.1}, "HSE06 against r²SCAN+rVV10": {"on_each_member's_sign": {"agree": 2, "disagree": 0}, "on_each_pair's_order": {"agree": 1, "disagree": 0}, "mean_difference": 14.8, "mean_absolute_difference_as_percent_of_the_mean_size": 4.1, "mean_absolute_difference_in_changes_between_members_as_percent_of_their_mean_size": 6.0}}}, {"quantity": "the polar shift, in Å", "methods_and_checks": ["Plane-wave PAW DFT in VASP, for free-standing layers with static nuclei, each in its method's own structure. Any values in HSE06 or the RPA are instead single points on the r²SCAN+rVV10 structures. Each layer's type of structure is assumed, and it may never have been made in that form. The cell is hexagonal, with 5 atoms. In the polar form the planes are stacked as AbBcA from the bottom, so that the lower metal is fourfold and the upper one sixfold, and reversal swaps those. The polar shift is the middle anion's height over the metals' mean. A metal counts as sixfold if its second distance to that anion is under 1.38 times its first, unless both metals' are over 1.3 times and they have slid over 0.3 of the lattice constant from the stacking AbCaB. The barrier is the top of the path over the polar form, with that form's lattice held. Polarisations, energies and gaps weren't checked against measurements. r²SCAN+rVV10's polar displacements are 21% off those measured in bulk crystals."], "members": [{"member": "Al₂SeTe₂ (Te–Al–Se–Al–Te from the bottom)", "note": "Its own record lists a doubt.", "r²SCAN+rVV10": 0.394, "r²SCAN": 0.393, "PBEsol": 0.419, "LDA": 0.417}, {"member": "Al₂S₂Se (S–Al–Se–Al–S from the bottom)", "note": "In r²SCAN+rVV10, r²SCAN, PBEsol and LDA another form lies lower. In PBEsol and LDA its path has a deeper well, and so a climb that is greater than the barrier.", "r²SCAN+rVV10": 0.331, "r²SCAN": 0.331, "PBEsol": 0.347, "LDA": 0.345}], "agreement": {"margin": 0.01, "all methods": {"on_each_member's_sign": {"agree": 2, "disagree": 0}, "on_each_pair's_order": {"agree": 1, "disagree": 0}}, "r²SCAN against r²SCAN+rVV10": {"on_each_member's_sign": {"agree": 2, "disagree": 0}, "on_each_pair's_order": {"agree": 1, "disagree": 0}, "mean_difference": -0.0005, "mean_absolute_difference_as_percent_of_the_mean_size": 0.1, "mean_absolute_difference_in_changes_between_members_as_percent_of_their_mean_size": 1.6}, "PBEsol against r²SCAN+rVV10": {"on_each_member's_sign": {"agree": 2, "disagree": 0}, "on_each_pair's_order": {"agree": 1, "disagree": 0}, "mean_difference": 0.0205, "mean_absolute_difference_as_percent_of_the_mean_size": 5.7, "mean_absolute_difference_in_changes_between_members_as_percent_of_their_mean_size": 14.3}, "LDA against r²SCAN+rVV10": {"on_each_member's_sign": {"agree": 2, "disagree": 0}, "on_each_pair's_order": {"agree": 1, "disagree": 0}, "mean_difference": 0.0185, "mean_absolute_difference_as_percent_of_the_mean_size": 5.1, "mean_absolute_difference_in_changes_between_members_as_percent_of_their_mean_size": 14.3}}}, {"quantity": "the gap, in eV", "methods_and_checks": ["Plane-wave PAW DFT in VASP, for free-standing layers with static nuclei, each in its method's own structure. Any values in HSE06 or the RPA are instead single points on the r²SCAN+rVV10 structures. Each layer's type of structure is assumed, and it may never have been made in that form. The cell is hexagonal, with 5 atoms. In the polar form the planes are stacked as AbBcA from the bottom, so that the lower metal is fourfold and the upper one sixfold, and reversal swaps those. The polar shift is the middle anion's height over the metals' mean. A metal counts as sixfold if its second distance to that anion is under 1.38 times its first, unless both metals' are over 1.3 times and they have slid over 0.3 of the lattice constant from the stacking AbCaB. The barrier is the top of the path over the polar form, with that form's lattice held. Polarisations, energies and gaps weren't checked against measurements. r²SCAN+rVV10's polar displacements are 21% off those measured in bulk crystals."], "members": [{"member": "Al₂SeTe₂ (Te–Al–Se–Al–Te from the bottom)", "note": "Its own record lists a doubt.", "r²SCAN+rVV10": 1.43, "r²SCAN": 1.494, "PBEsol": 1.032, "PBEsol with spin–orbit coupling": 0.742, "LDA": 0.979, "HSE06": 1.743}, {"member": "Al₂S₂Se (S–Al–Se–Al–S from the bottom)", "note": "In r²SCAN+rVV10, r²SCAN, PBEsol and LDA another form lies lower. In PBEsol and LDA its path has a deeper well, and so a climb that is greater than the barrier.", "r²SCAN+rVV10": 1.781, "r²SCAN": 1.816, "PBEsol": 1.342, "PBEsol with spin–orbit coupling": 1.211, "LDA": 1.289, "HSE06": 2.191}], "agreement": {"margin": 0.02, "all methods": {"on_each_member's_sign": {"agree": 2, "disagree": 0}, "on_each_pair's_order": {"agree": 1, "disagree": 0}}, "r²SCAN against r²SCAN+rVV10": {"on_each_member's_sign": {"agree": 2, "disagree": 0}, "on_each_pair's_order": {"agree": 1, "disagree": 0}, "mean_difference": 0.0495, "mean_absolute_difference_as_percent_of_the_mean_size": 3.1, "mean_absolute_difference_in_changes_between_members_as_percent_of_their_mean_size": 8.3}, "PBEsol against r²SCAN+rVV10": {"on_each_member's_sign": {"agree": 2, "disagree": 0}, "on_each_pair's_order": {"agree": 1, "disagree": 0}, "mean_difference": -0.418, "mean_absolute_difference_as_percent_of_the_mean_size": 26.1, "mean_absolute_difference_in_changes_between_members_as_percent_of_their_mean_size": 11.7}, "PBEsol with spin–orbit coupling against r²SCAN+rVV10": {"on_each_member's_sign": {"agree": 2, "disagree": 0}, "on_each_pair's_order": {"agree": 1, "disagree": 0}, "mean_difference": -0.629, "mean_absolute_difference_as_percent_of_the_mean_size": 39.2, "mean_absolute_difference_in_changes_between_members_as_percent_of_their_mean_size": 33.6}, "LDA against r²SCAN+rVV10": {"on_each_member's_sign": {"agree": 2, "disagree": 0}, "on_each_pair's_order": {"agree": 1, "disagree": 0}, "mean_difference": -0.471, "mean_absolute_difference_as_percent_of_the_mean_size": 29.4, "mean_absolute_difference_in_changes_between_members_as_percent_of_their_mean_size": 11.7}, "HSE06 against r²SCAN+rVV10": {"on_each_member's_sign": {"agree": 2, "disagree": 0}, "on_each_pair's_order": {"agree": 1, "disagree": 0}, "mean_difference": 0.362, "mean_absolute_difference_as_percent_of_the_mean_size": 22.5, "mean_absolute_difference_in_changes_between_members_as_percent_of_their_mean_size": 27.6}}}]}